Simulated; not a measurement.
{"property": "hyperfine couplings of a paramagnetic defect, as ESR and ENDOR would see them", "host": "hafnon, HfSiO₄", "formula": "HfSiO4", "defect": "N on a site of O next to P on a site of Si", "symbol": "N_O–P_Si", "charge": -1, "spin_S": "1/2", "method": "Every coupling is calculated by DFT, and not measured, in the plane-wave PAW program VASP 6.6.1 (a patched build), with the tensors as in Szász, Hornos, Marsman and Gali (Phys. Rev. B 88, 075202). Each is under its method's name: the screened hybrid HSE06; DD-PBE0, an unscreened hybrid with a share of 1/ε∞ = 0.269 of exact exchange (with ε∞ from r²SCAN in our DFT code); the meta-GGA r²SCAN; or the GGA PBEsol. With less exact exchange a trapped carrier tends to spread further. The cell has 180 sites, on r²SCAN's lattice from our DFT code, with the Γ point alone, a cutoff of 400 eV and the PAW files Hf_sv, N, O, P_GW and Si_GW. The starting structure and the spin came from an earlier search over sites, shapes and spins, in r²SCAN and HSE06 in our DFT code. HSE06 relaxed it at that spin, aiming at forces under 0.05 eV/Å. Each method was then made self-consistent at that one structure and spin, from HSE06's orbitals. The contact term includes VASP's perturbative term for the core's polarisation at N and O, which VASP finds with a GGA's potential in every method. It leaves out the frozen core's polarisation at Hf, P and Si. No quadrupole coupling is given for Hf, as the field gradient there depends too much on the PAW file or on spin–orbit coupling. The calculation is scalar-relativistic, with no spin–orbit coupling, and so has no g shift and no orbital term. It has no vibrations either. Nuclear spins, moments and abundances are from EasySpin's table, after Stone (IAEA INDC(NDS)-0658 and 0650).", "lab_check": "Couplings of a host's own d metal, or of a guest like it, with spin in its d shell are hardly checked, and may be as poor as those of other transition metals. For transition-metal guests' own nuclei, the method missed its check against 28 measured couplings: HSE06's median error in a coupling's size was 39%, with 8 within 30%. DD-PBE0's was 39%, r²SCAN's 51% and PBEsol's 48%. Even the 16 d³ and d⁵ ions of V to Fe, which have little orbital moment, were all too small in size in HSE06, by 30 to 57%. The 5 d⁷ and d⁸ ions of Co, Ni and Cu, whose orbital term is left out, were all too large, by 15 to 216%. For nuclei other than transition-metal guests' own, the method passed its check against 73 measured couplings of 45 centres: HSE06's median error in a coupling's size was 7%, with 65 within 30%. DD-PBE0's was 7%, r²SCAN's 10% and PBEsol's 19%. HSE06's median error in 16 measured quadrupole couplings' sizes was 8%, and 58 of 71 centres had the point group of their source's model. Signs weren't checked, and many of the measured values were read from abstracts or from others' tables. Another 8 measured centres have no finished calculation.", "known_error": "In tests in HSE06 on a few centres, the largest coupling of the atom with the most spin changed by up to 7% in a cell twice as large (5 centres, in SiC, AlN, Si₃N₄ and HfO₂), by up to 3% with a higher cutoff and finer grids (9 centres), and by under 1% when relaxed further (10). In the first two of those tests, weaker couplings changed by up to 11% and 6%. All of those were at the Γ point. For five more centres in smaller cells of InGaZnO₄, In₂O₃ and ZnO, three of them at a mean-value point, the higher cutoff and finer grids changed none by over 4%. In narrower gaps the spin reaches further, and the errors are larger: for Se⁺ in Si, in PBEsol, 512 sites on a mesh changed the nearest Si's coupling by about 20%, and a weaker one by over a factor of two. Each PAW file was tested on a few small radicals or free ions, against all-electron X2C in PySCF in the same functional, with the coupling's operator by our own code. Each isotope below has VASP's error in a for the worst test with s-like spin, and for the worst with pure p or d spin, whose a comes from polarisation alone, where there was such a test. Those errors are percentages of the all-electron HSE06 value, and a positive one lies on the side away from zero. With p or d spin, much of r²SCAN's and PBEsol's difference from HSE06 in a is this error in the core's treatment, so b and the atoms' spins compare the functionals more fairly. The field gradients weren't tested in that way. Quadrupole couplings of B, Zn, Ga, Ge and In may be somewhat off. Searching 61 defects again, with three times the random moves, found a lower state at 7 of their 183 stable charges (4%).", "definitions": "Couplings are for H = S·A·I, with the state's whole spin S, and include the sign of the isotope's magnetic moment. The isotropic part a is the contact term. The axial part b is half of the dipolar principal value of largest size, so an axial tensor has a + 2b along its axis and a − b across it. At g = 2, 28.0 MHz splits a line by 1 mT. Vzz is the electric field gradient's principal value of largest size, and η is |Vxx − Vyy|/|Vzz|. In the methods other than HSE06, b and Vzz are from the principal values whose axes lie nearest to HSE06's. An atom's spin is the net spin, in electrons, of all the space that is nearer to it than to any other atom, so a vacancy's is shared among its neighbours. The parts by angular momentum are those within its PAW sphere, which misses much of a diffuse orbital and can take in some of a neighbour's. Places are in Å from the defect's middle. They and the axes are in the Cartesian frame of the primitive cell below. A small v is a vacancy.", "notes": ["In the search this charge was never the lowest, at any Fermi level in the gap, so it would be seen only out of equilibrium, as after light or irradiation.", "In PBEsol a level is partly filled, or a filled one lies above an empty one, so there the state isn't a gapped ground state at this spin.", "Spin lies in the d shell of Hf. Except in high-spin d⁵ and octahedral d³, the missing orbital term can change its couplings by up to a factor of three, or even their sign."], "structure_in_HSE06": {"in_words": "One P lies on a 4-fold site of Si, with 3 O at 1.55 to 1.58 Å and 1 N at 1.56 Å. One N lies on a 3-fold site of O, with 1 P at 1.56 Å, 2 Hf at 2.10 to 2.20 Å and 4 O at 2.41 to 2.70 Å. Those two atoms are 1.56 Å apart.", "atoms_as_element_x_y_z_spin": ["P 0.58 0.01 0.52 0.01", "N -0.58 -0.01 -0.52 0.00", "O 0.65 -1.13 1.58 0.04", "O 1.83 0.00 -0.42 0.00", "O 0.64 1.19 1.56 0.00", "Hf -2.64 -0.03 -0.94 0.00", "Hf 0.57 -0.03 -2.40 0.00", "O -1.48 -0.03 -2.88 0.00", "O 0.65 2.07 -2.04 0.00", "O -2.70 1.20 0.98 0.00", "O 0.64 -2.12 -2.05 0.00", "O -2.71 -1.24 0.97 0.00", "Hf 0.61 -3.33 2.02 0.66"]}, "spin_on_all_atoms_by_element": {"HSE06": {"Hf": 0.7, "N": 0.0, "O": 0.26, "P": 0.01, "Si": 0.03}, "DD-PBE0": {"Hf": 0.7, "N": 0.0, "O": 0.26, "P": 0.01, "Si": 0.03}, "r²SCAN": {"Hf": 0.72, "N": 0.0, "O": 0.24, "P": 0.01, "Si": 0.03}, "PBEsol": {"Hf": 0.7, "N": 0.0, "O": 0.25, "P": 0.01, "Si": 0.03}}, "isotopes": {"³¹P": {"I": "1/2", "γ/2π_MHz/T": 17.251, "natural_abundance_percent": 100.0, "tests_on_radicals": {"with s-like spin": {"all_electron_a_in_HSE06_MHz": 1159, "VASP's_error_percent": {"HSE06": 2, "r²SCAN": -4, "PBEsol": 3}}, "with pure p spin": {"all_electron_a_in_HSE06_MHz": 131, "VASP's_error_percent": {"HSE06": 14, "r²SCAN": -21, "PBEsol": 31}}, "VASP's_error_in_b_in_HSE06_percent": -1}}, "¹⁴N": {"I": "1", "γ/2π_MHz/T": 3.078, "Q_barn": 0.02044, "natural_abundance_percent": 99.632, "tests_on_radicals": {"with s-like spin": {"all_electron_a_in_HSE06_MHz": 127, "VASP's_error_percent": {"HSE06": 2, "r²SCAN": 13, "PBEsol": 5}}, "with pure p spin": {"all_electron_a_in_HSE06_MHz": 26.2, "VASP's_error_percent": {"HSE06": 6, "r²SCAN": 67, "PBEsol": 22}}, "VASP's_error_in_b_in_HSE06_percent": 3}}, "¹⁷⁷Hf": {"I": "7/2", "γ/2π_MHz/T": 1.728, "Q_barn": 3.37, "natural_abundance_percent": 18.6, "tests_on_radicals": {"with pure d spin": "none", "with s-like spin": {"all_electron_a_in_HSE06_MHz": 511, "VASP's_error_percent": {"HSE06": 10, "r²SCAN": 10, "PBEsol": 12}}, "VASP's_error_in_b_in_HSE06_percent": -7}}, "¹⁷O": {"I": "5/2", "γ/2π_MHz/T": -5.774, "Q_barn": -0.0256, "natural_abundance_percent": 0.038, "tests_on_radicals": {"with s-like spin": {"all_electron_a_in_HSE06_MHz": -275, "VASP's_error_percent": {"HSE06": 3, "r²SCAN": 15, "PBEsol": 6}}, "with pure p spin": {"all_electron_a_in_HSE06_MHz": -58.8, "VASP's_error_percent": {"HSE06": 5, "r²SCAN": 69, "PBEsol": 19}}, "VASP's_error_in_b_in_HSE06_percent": 2}}, "²⁹Si": {"I": "1/2", "γ/2π_MHz/T": -8.465, "natural_abundance_percent": 4.6832, "tests_on_radicals": {"with s-like spin": {"all_electron_a_in_HSE06_MHz": -416, "VASP's_error_percent": {"HSE06": 1, "r²SCAN": -5, "PBEsol": 2}}, "with pure p spin": {"all_electron_a_in_HSE06_MHz": -145, "VASP's_error_percent": {"HSE06": 3, "r²SCAN": -15, "PBEsol": 8}}, "VASP's_error_in_b_in_HSE06_percent": -1}}}, "about_the_shells": "No symmetry was imposed on the runs. The approximate point group has those of the crystal's operations that keep the nearby atoms within 0.07 Å (0.2 Å in a flexible network, if its bonds match), and the main spins and their couplings within 15%, in HSE06 or on a mesh if one was run. Spins and tensors are averaged over it, since the supercell and its k-point often have less symmetry than the defect. Where they split like nuclei by more than that, the group found is too low. A shell is the nuclei of one element that lie about as far from the defect's middle and whose principal values match within about 5% of the largest, by symmetry or by chance. Its values are their mean, and its place, neighbours and axis are those of one of them. Only the defect's own atoms, those with the most spin and the most strongly coupled are given, and none that lies nearly as close to the defect's image in the next cell. The values are for one frozen structure, whose spin can be gathered on fewer atoms than ESR finds. A real centre that hops or tunnels between like distortions shows their average, and one on another of the host's sites may differ.", "approximate_point_group": "C1", "shells": [{"nucleus": "³¹P", "count": 1, "role": "the defect's own", "place_Å": "0.58 0.01 0.52", "from_the_nearest_atom_with_the_most_spin_Å": 3.65, "neighbours": "3 O at 1.55 to 1.58 Å and 1 N at 1.56 Å", "spin_on_each_atom": {"HSE06": 0.01, "DD-PBE0": 0.01, "r²SCAN": 0.014, "PBEsol": 0.015}, "spin_in_its_sphere_in_HSE06": {"p": 0.005, "d": 0.004}, "isotropic_a_MHz": {"HSE06": 3.38, "DD-PBE0": 2.98, "r²SCAN": 8.65, "PBEsol": 6.82}, "axial_b_MHz": {"HSE06": 3.34, "DD-PBE0": 3.05, "r²SCAN": 4.72, "PBEsol": 4.48}, "principal_values_in_HSE06_MHz": [10.1, 0.75, -0.66], "axis_of_b_in_HSE06": "0.96 0.09 -0.26"}, {"nucleus": "¹⁴N", "count": 1, "role": "the defect's own", "place_Å": "-0.58 0.00 -0.52", "from_the_nearest_atom_with_the_most_spin_Å": 4.35, "neighbours": "1 P at 1.56 Å and 2 Hf at 2.10 to 2.20 Å", "spin_on_each_atom": {"HSE06": 0.001, "DD-PBE0": 0.001, "r²SCAN": 0.001, "PBEsol": 0.002}, "isotropic_a_MHz": {"HSE06": 0.94, "DD-PBE0": 0.89, "r²SCAN": 1.16, "PBEsol": 0.98}, "core's_part_of_a_in_HSE06_MHz": 0.02, "axial_b_MHz": {"HSE06": 0.08, "DD-PBE0": 0.08, "r²SCAN": 0.06, "PBEsol": 0.06}, "principal_values_in_HSE06_MHz": [1.1, 0.88, 0.84], "axis_of_b_in_HSE06": "0.41 -0.57 0.71", "quadrupole_coupling_eQVzz/h_MHz": {"HSE06": 1.56, "DD-PBE0": 1.58, "r²SCAN": 1.53, "PBEsol": 1.41}, "η_in_HSE06": 0.05}, {"nucleus": "¹⁷⁷Hf", "count": 1, "role": "the one with the most spin in HSE06", "place_Å": "0.61 -3.33 2.02", "neighbours": "8 O at 2.17 to 2.30 Å", "spin_on_each_atom": {"HSE06": 0.66, "DD-PBE0": 0.669, "r²SCAN": 0.553, "PBEsol": 0.409}, "spin_in_its_sphere_in_HSE06": {"s": 0.002, "p": 0.004, "d": 0.643}, "isotropic_a_MHz": {"HSE06": -139, "DD-PBE0": -143, "r²SCAN": -124, "PBEsol": -56.6}, "axial_b_MHz": {"HSE06": -19.5, "DD-PBE0": -19.9, "r²SCAN": -13.8, "PBEsol": -13.0}, "principal_values_in_HSE06_MHz": [-178, -120, -119], "axis_of_b_in_HSE06": "0.00 0.01 1.00"}, {"nucleus": "¹⁷O", "count": 1, "place_Å": "0.61 -5.47 1.64", "from_the_nearest_atom_with_the_most_spin_Å": 2.17, "neighbours": "1 Si at 1.61 Å and 2 Hf at 2.17 to 2.18 Å", "spin_on_each_atom": {"HSE06": 0.044, "DD-PBE0": 0.045, "r²SCAN": 0.034, "PBEsol": 0.026}, "spin_in_its_sphere_in_HSE06": {"s": -0.001, "p": -0.001}, "isotropic_a_MHz": {"HSE06": 8.03, "DD-PBE0": 7.76, "r²SCAN": 2.89, "PBEsol": 5.64}, "core's_part_of_a_in_HSE06_MHz": 0.12, "axial_b_MHz": {"HSE06": -1.55, "DD-PBE0": -1.67, "r²SCAN": -0.9, "PBEsol": -0.62}, "principal_values_in_HSE06_MHz": [9.8, 9.36, 4.92], "axis_of_b_in_HSE06": "1.00 0.01 0.01", "quadrupole_coupling_eQVzz/h_MHz": {"HSE06": 2.78, "DD-PBE0": 2.78, "r²SCAN": 2.5, "PBEsol": 2.48}, "η_in_HSE06": 0.99}, {"nucleus": "¹⁷O", "count": 1, "place_Å": "2.76 -3.31 2.43", "from_the_nearest_atom_with_the_most_spin_Å": 2.19, "neighbours": "1 Si at 1.61 Å and 2 Hf at 2.18 to 2.19 Å", "spin_on_each_atom": {"HSE06": 0.045, "DD-PBE0": 0.046, "r²SCAN": 0.035, "PBEsol": 0.028}, "spin_in_its_sphere_in_HSE06": {"s": -0.001, "p": -0.001}, "isotropic_a_MHz": {"HSE06": 7.87, "DD-PBE0": 7.6, "r²SCAN": 2.73, "PBEsol": 5.73}, "core's_part_of_a_in_HSE06_MHz": 0.18, "axial_b_MHz": {"HSE06": -1.59, "DD-PBE0": -1.71, "r²SCAN": -0.93, "PBEsol": -0.67}, "principal_values_in_HSE06_MHz": [9.69, 9.25, 4.69], "axis_of_b_in_HSE06": "0.00 1.00 -0.02", "quadrupole_coupling_eQVzz/h_MHz": {"HSE06": -2.74, "DD-PBE0": -2.76, "r²SCAN": -2.54, "PBEsol": -2.47}, "η_in_HSE06": 0.98}, {"nucleus": "¹⁷O", "count": 1, "place_Å": "-1.54 -3.32 2.43", "from_the_nearest_atom_with_the_most_spin_Å": 2.19, "neighbours": "1 Si at 1.61 Å and 2 Hf at 2.18 to 2.19 Å", "spin_on_each_atom": {"HSE06": 0.046, "DD-PBE0": 0.047, "r²SCAN": 0.036, "PBEsol": 0.029}, "spin_in_its_sphere_in_HSE06": {"s": -0.001, "p": -0.001}, "isotropic_a_MHz": {"HSE06": 7.8, "DD-PBE0": 7.51, "r²SCAN": 2.57, "PBEsol": 5.67}, "core's_part_of_a_in_HSE06_MHz": 0.21, "axial_b_MHz": {"HSE06": -1.63, "DD-PBE0": -1.75, "r²SCAN": -1.04, "PBEsol": -0.79}, "principal_values_in_HSE06_MHz": [9.65, 9.21, 4.53], "axis_of_b_in_HSE06": "0.00 1.00 -0.01", "quadrupole_coupling_eQVzz/h_MHz": {"HSE06": -2.77, "DD-PBE0": -2.78, "r²SCAN": -2.57, "PBEsol": -2.5}, "η_in_HSE06": 1.0}, {"nucleus": "¹⁷O", "count": 1, "place_Å": "0.65 -1.13 1.58", "from_the_nearest_atom_with_the_most_spin_Å": 2.24, "neighbours": "1 P at 1.55 Å and 2 Hf at 2.24 Å", "spin_on_each_atom": {"HSE06": 0.045, "DD-PBE0": 0.045, "r²SCAN": 0.035, "PBEsol": 0.03}, "spin_in_its_sphere_in_HSE06": {"s": -0.001, "p": -0.002}, "isotropic_a_MHz": {"HSE06": 8.0, "DD-PBE0": 7.7, "r²SCAN": 3.04, "PBEsol": 5.31}, "core's_part_of_a_in_HSE06_MHz": -0.04, "axial_b_MHz": {"HSE06": -1.07, "DD-PBE0": -1.17, "r²SCAN": -0.44, "PBEsol": -0.51}, "principal_values_in_HSE06_MHz": [9.38, 8.76, 5.86], "axis_of_b_in_HSE06": "1.00 0.08 -0.02", "quadrupole_coupling_eQVzz/h_MHz": {"HSE06": -5.28, "DD-PBE0": -5.3, "r²SCAN": -5.08, "PBEsol": -4.86}, "η_in_HSE06": 0.48}, {"nucleus": "²⁹Si", "count": 1, "place_Å": "-2.71 -3.32 3.53", "from_the_nearest_atom_with_the_most_spin_Å": 3.65, "neighbours": "4 O at 1.61 to 1.63 Å", "spin_on_each_atom": {"HSE06": 0.008, "DD-PBE0": 0.008, "r²SCAN": 0.008, "PBEsol": 0.007}, "spin_in_its_sphere_in_HSE06": {"p": 0.003, "d": 0.002}, "isotropic_a_MHz": {"HSE06": -0.71, "DD-PBE0": -0.63, "r²SCAN": -1.49, "PBEsol": -0.86}, "axial_b_MHz": {"HSE06": -1.0, "DD-PBE0": -0.94, "r²SCAN": -0.93, "PBEsol": -0.9}, "principal_values_in_HSE06_MHz": [-2.7, 0.66, -0.08], "axis_of_b_in_HSE06": "-0.03 1.00 0.04"}], "agreement_between_methods": {"about": "Each is against HSE06. The overlap is 1 − Σ|s − s′|/Σ(|s| + |s′|) over all atoms, and is 1 where their spins are the same. The counts and the mean are over the shells above that have a principal value of 5 MHz or more in HSE06, and the mean is of the changes' sizes, in the principal value whose axis lies nearest to that of HSE06's largest. DD-PBE0 has nearly HSE06's share of exact exchange in this host, so their agreement is little test.", "DD-PBE0": {"overlap_of_the_atoms'_spins": 0.99, "shells_with_the_same_sign_of_a": "6 of 6", "same_strongest_shell": true, "mean_change_in_the_largest_principal_value_percent": 3}, "r²SCAN": {"overlap_of_the_atoms'_spins": 0.83, "shells_with_the_same_sign_of_a": "6 of 6", "same_strongest_shell": true, "mean_change_in_the_largest_principal_value_percent": 56}, "PBEsol": {"overlap_of_the_atoms'_spins": 0.66, "shells_with_the_same_sign_of_a": "6 of 6", "same_strongest_shell": true, "mean_change_in_the_largest_principal_value_percent": 41}}, "host_crystal": {"space_group": "I4_1/amd", "primitive_cell_Å": ["3.2906 3.2906 2.9854", "-3.2906 -3.2906 2.9854", "3.2906 -3.2906 -2.9854"], "supercell_matrix": [[3, 1, 1], [-1, 0, 2], [-2, -3, -2]], "nearest_image_Å": 13.7}, "run_times": ["a rough start in PBEsol or PBEsol+U, an HSE06 relaxation, and the couplings in HSE06 and then in the three other methods, in VASP (180 atoms): 13,030 s on 16 vCPUs (Intel Xeon)."]}